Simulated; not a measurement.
{"formula": "AgCuZnSnTe4", "space_group": "I-4", "property": "point defect", "of": {"defect": "Mg on Cu's site"}, "method": {"name": "HSE06 supercell at one k-point, with the atoms held where r²SCAN+rVV10 left them after a search in PBEsol, and corrected for its size", "program": "VASP 6.6.1, with our DFT code for the band gap and the permittivities, and pydefect 0.10.1 for the correction", "known_error": "Twenty donors' levels were 0.13 eV from measured ones on average, but the eight deeper than 0.1 eV were 0.3 off and the worst 1.2; those tests had no host whose gap r²SCAN closes."}, "notes": ["Charges from +1 to −1 were calculated, in a supercell of 48 atoms whose images lie 11.6 Å apart. There, at one mean-value k-point, away from Γ, VASP relaxed ten defect structures with PBEsol, and then, with r²SCAN+rVV10, the best at each charge that the defect held. A relaxation stops, often at its first step in the second functional, once it is predicted to gain under 4 meV more in the first or 8 meV in the second, and that gain is counted. One that runs out of steps may have up to 50 meV left. The size correction (after Kumagai and Oba) uses a static permittivity of 10.8 to 11.4 by axis, from our DFT code's perturbation theory with r²SCAN. That functional gives this crystal next to no gap, so the permittivity is a rough one, from a coarse k-mesh that avoids the points of high symmetry, and with the response to a field in HSE06.", "A shallow level's depth isn't the hybrid's own, since the model takes its mass and permittivity from the study in r²SCAN.", "The remaining notes are on the crystal's structure and ground state.", "r²SCAN+rVV10 puts Cu's and Ag's filled d levels too high, so such a compound's gap is typically 0.6 to 1.1 eV too narrow, and can close."], "caution": "Some of these results are doubtful; see the notes after them.", "structure": {"cell": {"a": 6.198, "c": 12.423}, "sites": [["Ag", "2a", 0, 0, 0], ["Cu", "2b", 0, 0, 0.5], ["Zn", "2c", 0, 0.5, 0.25], ["Sn", "2d", 0, 0.5, 0.75], ["Te", "8g", 0.2263, 0.2468, 0.3807]], "relaxed_in": "r²SCAN+rVV10", "starting_structure": "a calculated one from the Open Quantum Materials Database"}, "values": {"host_band_gap_eV": 0.44, "stable_charges": [1, 0], "transition_levels": [{"charges": "+1/0", "above_valence_band_eV": 0.44, "below_conduction_band_eV": 0.0, "kind": "shallow donor"}]}, "ground_state": {"method": "r²SCAN+rVV10", "program": "our DFT code", "energy_above_hull_meV_per_atom": 26, "magnetic_order": "none"}, "notes_on_the_results": {"notes": ["VASP then ran HSE06 on two of the defect's structures and on the perfect cell, with the atoms held. Those are the states that were stable in r²SCAN or might become so, and the hybrid hasn't tested any other charge. The valence-band top is the perfect cell's highest level, moved by r²SCAN's step from its k-point to the true top, and the gap of 0.4 eV is HSE06's by our DFT code. Spin–orbit coupling is left out, and may narrow that gap by up to a few tenths of an eV.", "As the Fermi level rises through the gap, the defect's charge goes from +1 to 0. (+1/0) is shallow: no deeper state of its electron was found, and a hydrogen-like model with a calculated band mass of 0.088 free-electron masses binds it by under 0.01 eV. No negative state was found to be stable in the gap.", "Counting from the valence-band top, the study from r²SCAN+rVV10's energies, in the same gap, has (+1/0) shallow, under 0.01 eV from the conduction-band bottom by a hydrogen-like model.", "At a charge of +1, it has 4 Te at 2.74 Å, where Cu had 4 Te at 2.55 Å.", "At a charge of −1 the extra electrons spread widely from each of the search's usual starting structures that settled in PBEsol, whose conduction band lies too low. So four distorted starting structures were relaxed again at a k-point where that band lies 0.23 eV higher. None gave a settled structure with those electrons localised in the gap. A DX centre isn't ruled out.", "With so narrow a gap in r²SCAN the bands are far from parabolic, so the band mass is rough, and so is a shallow level's depth. Only the nearest neighbours are listed, so longer bonds may be left out.", "In r²SCAN+rVV10 the crystal's bands meet or nearly do, so its step to the valence-band top is rough."]}, "run_times": {"this_property": ["Our DFT code, r²SCAN single point, 2 runs (8 atoms): 9 s (36 k-points) and 49 s (432 k-points) on 4 vCPUs (Intel Xeon).", "Our DFT code, r²SCAN single point with band energies, 3 runs (8 atoms): from 30 s (75 k-points, bands at 4 k-points) to 54 s (200 k-points, bands at 143 k-points) on 4 vCPUs, summing to 1.9 min.", "Our DFT code, r²SCAN single point with band energies (8 atoms, 200 k-points, bands at 476 k-points): 4 s on one H100 GPU.", "Our DFT code, HSE06 single point with band energies, 2 runs (8 atoms, 75 k-points): 65 s (bands at 3 k-points) and 1.9 min (bands at 2 k-points) on 16 vCPUs (AMD EPYC).", "Our DFT code, HSE06 single point (8 atoms, 75 k-points): 60 s on 16 vCPUs (Intel Xeon 6975P-C).", "Our DFT code, r²SCAN DFPT permittivity and Born charges with their ground state, stopped by an error (8 atoms, 32 k-points): 14 s on 16 vCPUs (AMD EPYC).", "Our DFT code, HSE06 DFPT permittivity and Born charges with their ground state (8 atoms, 32 k-points): 26 min on 16 vCPUs (Intel Xeon 6975P-C).", "Our DFT code, r²SCAN DFPT Γ-point phonons with their ground state (8 atoms, 32 k-points): 63 min on 4 vCPUs (Intel Xeon 6975P-C).", "pydefect, finite-size charge corrections, 10 runs: 2 to 3 s each on 4 vCPUs, summing to 24 s.", "Its runs, timed or not, include those on the perfect crystal, and the semilocal search for the defect's structures."]}}